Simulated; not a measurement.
{"material": "ScAg on β-Ga₂O₃(001)", "family": "contacts to zinc oxide and gallium oxide", "design": {"semiconductor": "beta-Ga2O3", "face": "(001)", "contact": "ScAg"}, "name": "ScAg on β-Ga₂O₃(001)", "semiconductor": "beta-Ga2O3", "semiconductor_face": "(001)", "contact": "ScAg", "contact_structure": "relaxed from COD 1509537", "contact_space_group": "Pm-3m", "spin": "none, so any magnetic order is left out", "terminating_element": null, "segregated_element": null, "method": "Periodic cells of alternating semiconductor and contact, each with two interfaces and its own orientation of the contact, which takes the strain. The learned potential PET-MAD chose each cell's endings and arrangement. The DFT code then relaxed all but the semiconductor's middle in r²SCAN (PAW, 480 eV). That build's own runs of the bulk crystals set its energies and levels against tables of the crystals' lattices, energies of formation and HSE06 band edges. Those tables and the comparison with measurements were made beforehand, with older builds of the DFT code. The potential searched cell 1 twice, on slabs with 6 and with 12 Å of the contact, and the first structure was kept unless the second was over 0.02 J/m² lower by that potential. A barrier joins r²SCAN's Fermi level to the bulk's HSE06 band edges through the electrostatic potential in that middle. It and the interface energy are means of the cell's two interfaces. The interface energy is against the bulk semiconductor and the strained contact, whose strain energy is the learned potential's, at the chemical potentials given, which are in the middle of any range that is left free, and against the pure element for any added atoms. That with no reservoir has each cell at the potentials that favour it least, of those that the two crystals allow. A relaxation has settled once its forces are under 0.12 eV/Å and the next step promises under 0.03 eV, or once they are under 0.35 eV/Å and two steps have gained under 0.03 eV.", "check_against_measurements": {"summary": "This method failed its comparison with measurements on such contacts. Against published electron barriers of 28 contacts on ZnO and β-Ga₂O₃, it was 0.57 eV off (root mean square), and 0.28 eV too low on average. The difference between two contacts was 0.75 eV off, which is worse than the 0.25 eV of predicting none, as it makes barriers vary with the metal far more than measured ones do. Compounds and interface energies are unchecked. That comparison came before the search was made to favour stoichiometric faces, and a rerun of most of its cases was still worse than predicting none. The calculated gaps of ZnO and β-Ga₂O₃ are only 2.50 and 4.19 eV, against a measured 3.35 (as quoted in Allen's thesis, University of Canterbury, 2008) and 4.88 (as quoted by Mock et al., Physical Review B 96, 245205, 2017), so hole barriers are probably too low. So these values are this method's, and aren't known to be a real contact's.", "properties": {}}, "notes": ["every interface is clean and at 0 K; the search lets the outer 3 to 4 Å of each crystal mix, which for a reactive metal can take up most or all of the contact, as that may be only 11 Å thick", "the search is short and can miss the lowest arrangement, and the barriers have no image lowering or band bending", "the k-mesh is shifted to leave out the zone's centre, so states at a band's very edge aren't sampled; a negative barrier means that the Fermi level lies in the band, and its size is rough", "in choosing the cells, any more or less O than a stoichiometric face has was priced at whichever end of the semiconductor's range of chemical potentials favours it least"], "caution": "Some of these results are doubtful; see the notes after them.", "electron_barrier_eV": -0.04, "hole_barrier_eV": 4.23, "hse06_band_gap_eV": 4.19, "interface_energy_J_per_m2": -3.8, "interface_energy_with_no_reservoir_J_per_m2": -1.82, "values_are": "means over the cells", "cells_without_a_result": 0, "barrier_standard_error_eV": 0.19, "barrier_standard_error_is": "from the 0.27 eV by which such a contact's cells usually scatter", "chemical_potentials_against_the_elements_eV": {"Ga": -2.61, "O": -1.74, "Sc": -0.29, "Ag": -0.29}, "cells": [{"contact_face": "(210)", "contact_strains_percent": [0.7, -5.5], "area_angstrom2": 74.5, "formula": "Ag21Ga64O108Sc22", "electron_barrier_eV": -0.04, "hole_barrier_eV": 4.22, "interface_energy_J_per_m2": -4.23, "k_mesh": [4, 4, 1], "largest_force_eV_per_angstrom": 0.117, "relaxation_settled": true, "thickest_mixed_layer_angstrom": 1.3, "contact_atoms": 43, "contact_atoms_over_3.6_angstrom_from_the_semiconductors": 19, "structure_from_the_learned_potential": {"lattice_angstrom": [[4.557, 6.128, 0.0], [-7.596, 6.128, 0.0], [4.782, 1.191, 36.292]], "species": ["Sc", "Sc", "Ag", "Ag", "Ag", "Ag", "Ag", "Ag", "Sc", "O", "O", "Sc", "Sc", "Sc", "Sc", "Sc", "O", "O", "O", "O", "O", "O", "O", "O", "O", "Ga", "Ga", "Ga", "Ga", "O", "O", "O", "Ga", "Ga", "Ga", "Ga", "O", "O", "O", "O", "O", "O", "O", "O", "Ga", "Ga", "Ga", "Ga", "O", "O", "O", "O", "Ga", "Ga", "Ga", "Ga", "O", "O", "O", "O", "O", "O", "O", "O", "Ga", "Ga", "Ga", "Ga", "O", "O", "O", "O", "Ga", "Ga", "Ga", "Ga", "O", "O", "O", "O", "O", "O", "O", "O", "Ga", "Ga", "Ga", "Ga", "O", "O", "O", "O", "Ga", "Ga", "Ga", "Ga", "O", "O", "O", "O", "O", "O", "O", "O", "Ga", "Ga", "Ga", "Ga", "O", "O", "O", "O", "Ga", "Ga", "Ga", "Ga", "O", "O", "O", "O", "O", "O", "O", "O", "Ga", "Ga", "Ga", "Ga", "O", "O", "O", "O", "Ga", "Ga", "Ga", "Ga", "O", "O", "O", "O", "O", "O", "O", "O", "Ga", "Ga", "Ga", "Ga", "O", "O", "O", "O", "Ga", "Ga", "Ga", "Ga", "O", "O", "O", "O", "O", "O", "O", "O", "Ga", "Ga", "Ga", "Ga", "O", "O", "Ga", "Ga", "Ga", "O", "O", "Ga", "O", "O", "O", "O", "O", "O", "O", "O", "Sc", "Sc", "Sc", "Sc", "Sc", "O", "O", "Ag", "Ag", "Ag", "Ag", "Sc", "Ag", "Ag", "Sc", "Sc", "Ag", "Ag", "Ag", "Sc", "Sc", "Sc", "Ag", "Ag", "Ag", "Sc", "Sc", "Sc", "Ag", "Ag", "Ag"], "cartesian_positions_angstrom": [[1.846, 7.199, -16.381], [-0.819, 8.941, -15.826], [-2.772, 10.927, -15.71], [2.082, 4.48, -14.966], [-2.815, 7.181, -14.678], [-0.351, 6.013, -14.712], [3.52, 6.703, -14.179], [1.243, 8.249, -13.898], [-0.156, 3.201, -13.246], [-4.429, 6.476, -12.992], [0.919, 1.567, -12.937], [-4.727, 8.504, -12.802], [-6.243, 5.739, -12.644], [-3.067, 5.056, -12.469], [-1.202, 8.17, -12.193], [1.541, 5.909, -12.098], [-2.899, 9.462, -12.078], [-1.5, 3.853, -11.903], [-4.637, 3.793, -11.877], [1.485, 3.901, -11.898], [-0.01, 6.553, -10.946], [-2.938, 6.18, -10.761], [2.909, 6.237, -10.711], [-6.136, 5.987, -10.675], [-4.606, 8.396, -10.212], [-3.074, 9.494, -10.209], [-1.478, 3.324, -10.141], [1.471, 3.33, -10.097], [0.045, 9.524, -10.028], [-1.505, 8.472, -10.017], [0.001, 2.264, -9.949], [1.546, 8.521, -9.843], [-0.044, 0.374, -9.573], [-4.557, 6.521, -9.595], [-1.493, 6.519, -9.532], [1.536, 6.661, -9.372], [-1.436, 4.682, -8.876], [-3.131, 10.761, -8.89], [1.466, 4.695, -8.87], [-4.525, 4.712, -8.794], [-3.024, 6.76, -8.189], [-6.089, 6.718, -8.172], [-0.005, 6.776, -8.163], [3.041, 6.734, -8.105], [0.002, 4.821, -7.408], [-3.03, 4.878, -7.387], [3.029, 4.821, -7.409], [-6.073, 4.875, -7.39], [-4.578, 9.019, -7.276], [-1.519, 9.076, -7.232], [0.005, 2.911, -7.185], [-3.033, 2.948, -7.158], [-3.038, 8.084, -6.833], [-6.082, 8.036, -6.818], [-0.008, 8.106, -6.792], [-1.516, 1.955, -6.781], [-3.046, 11.3, -6.294], [-4.553, 5.228, -6.27], [1.515, 5.188, -6.29], [-1.508, 5.214, -6.285], [-0.004, 7.611, -5.059], [-1.521, 1.473, -5.044], [-3.036, 7.632, -5.078], [-6.076, 7.606, -5.062], [-3.038, 10.878, -4.484], [-4.557, 4.751, -4.484], [1.519, 4.751, -4.484], [-1.519, 4.751, -4.484], [-0.0, 3.757, -4.196], [-4.557, 9.885, -4.196], [-3.038, 3.757, -4.196], [-1.519, 9.885, -4.196], [-0.0, 1.848, -3.866], [-4.557, 7.976, -3.866], [1.519, 7.976, -3.866], [-1.519, 7.976, -3.866], [-3.038, 12.213, -3.178], [-4.557, 6.085, -3.178], [1.519, 6.085, -3.178], [-1.519, 6.085, -3.178], [-0.0, 8.141, -2.462], [-1.519, 2.013, -2.462], [-3.038, 8.141, -2.462], [-6.076, 8.141, -2.462], [0.0, 6.251, -1.775], [3.038, 6.251, -1.775], [-3.038, 6.251, -1.775], [-6.076, 6.251, -1.775], [0.0, 4.341, -1.445], [3.038, 4.341, -1.445], [-3.038, 4.341, -1.445], [-1.519, 10.469, -1.445], [0.0, 9.476, -1.156], [-1.519, 3.348, -1.156], [-3.038, 9.476, -1.156], [1.519, 3.348, -1.156], [-0.0, 0.476, -0.616], [-4.557, 6.604, -0.616], [1.519, 6.604, -0.616], [-1.519, 6.604, -0.616], [0.0, 9.008, 0.616], [-1.519, 2.88, 0.616], [-3.038, 9.008, 0.616], [1.519, 2.88, 0.616], [-0.0, 0.008, 1.156], [-4.557, 6.136, 1.156], [1.519, 6.136, 1.156], [-1.519, 6.136, 1.156], [0.0, 5.143, 1.445], [3.038, 5.143, 1.445], [-3.038, 5.143, 1.445], [-6.076, 5.143, 1.445], [0.0, 3.233, 1.775], [-4.557, 9.361, 1.775], [-3.038, 3.233, 1.775], [-1.519, 9.361, 1.775], [0.0, 1.343, 2.462], [-4.557, 7.471, 2.462], [1.519, 7.471, 2.462], [-1.519, 7.471, 2.462], [0.0, 9.527, 3.178], [-1.519, 3.399, 3.178], [-3.038, 9.527, 3.178], [1.519, 3.399, 3.178], [0.0, 7.636, 3.866], [-1.519, 1.509, 3.866], [-3.038, 7.636, 3.866], [-6.076, 7.636, 3.866], [0.0, 5.727, 4.196], [3.038, 5.727, 4.196], [-3.038, 5.727, 4.196], [-6.076, 5.727, 4.196], [-4.557, 4.734, 4.484], [-1.519, 4.734, 4.484], [-3.038, 10.861, 4.484], [1.519, 4.734, 4.484], [0.001, 1.872, 5.046], [-4.551, 7.998, 5.059], [1.512, 7.988, 5.057], [-1.518, 7.996, 5.057], [-4.572, 4.29, 6.278], [-1.519, 4.259, 6.262], [-3.036, 10.421, 6.286], [1.532, 4.283, 6.286], [0.003, 1.416, 6.798], [-1.517, 7.538, 6.807], [1.509, 7.52, 6.81], [-4.55, 7.553, 6.818], [-3.037, 6.56, 7.225], [3.042, 6.564, 7.18], [-0.012, 6.548, 7.24], [-6.072, 6.578, 7.202], [-3.05, 4.62, 7.367], [-1.524, 10.792, 7.41], [0.012, 4.607, 7.385], [3.044, 4.655, 7.422], [-3.074, 2.731, 8.138], [0.015, 2.727, 8.149], [-4.54, 8.882, 8.167], [-1.513, 8.878, 8.137], [-1.521, 4.738, 8.748], [-4.571, 4.848, 8.856], [1.518, 4.834, 8.881], [-3.023, 10.975, 8.854], [-0.011, 9.094, 9.51], [1.534, 2.969, 9.58], [-1.529, 2.896, 9.528], [-3.026, 9.08, 9.502], [-2.957, 7.147, 10.093], [2.995, 7.167, 9.954], [0.0, 0.098, 10.082], [-4.524, 6.158, 10.157], [-1.513, 5.985, 10.011], [-6.038, 7.198, 10.037], [-0.06, 7.16, 10.15], [1.501, 6.148, 10.21], [-3.044, 3.365, 10.662], [-0.023, 3.287, 10.709], [-4.493, 9.38, 10.754], [-1.55, 9.292, 10.734], [-4.552, 5.609, 11.94], [-3.025, 11.857, 11.883], [1.562, 5.37, 11.896], [-1.534, 5.634, 11.868], [-1.494, 7.821, 12.047], [-4.388, 10.47, 12.372], [-0.092, 4.251, 12.422], [-3.271, 4.064, 12.486], [-6.043, 6.282, 12.999], [-1.612, 3.323, 13.434], [-0.028, 8.676, 13.054], [-2.92, 10.465, 14.854], [-3.396, 7.601, 14.711], [1.551, 5.718, 14.866], [1.723, 2.901, 14.709], [-1.184, 2.718, 15.22], [-1.134, 5.821, 15.368], [-3.711, 4.924, 15.746], [-0.68, 8.729, 14.881], [-5.976, 6.524, 16.169], [0.991, 8.019, 16.975], [3.458, 6.148, 16.768], [-1.266, 9.941, 17.398], [0.89, 5.138, 17.619], [-4.124, 9.268, 17.141], [-1.756, 7.065, 17.801], [-1.926, 4.177, 17.808], [0.47, 2.411, 17.648], [-4.399, 6.221, 18.426], [2.782, 7.59, 19.061], [-2.664, 11.567, 19.287], [0.382, 9.75, 19.665], [0.078, 6.846, 20.007], [2.36, 5.233, 20.678], [-2.548, 8.827, 19.818]]}, "structure_relaxed_in_r2scan": {"lattice_angstrom": [[4.557, 6.128, 0.0], [-7.596, 6.128, 0.0], [4.757, 1.135, 36.248]], "species": ["Sc", "Sc", "Ag", "Ag", "Ag", "Ag", "Ag", "Ag", "Sc", "O", "O", "Sc", "Sc", "Sc", "Sc", "Sc", "O", "O", "O", "O", "O", "O", "O", "O", "O", "Ga", "Ga", "Ga", "Ga", "O", "O", "O", "Ga", "Ga", "Ga", "Ga", "O", "O", "O", "O", "O", "O", "O", "O", "Ga", "Ga", "Ga", "Ga", "O", "O", "O", "O", "Ga", "Ga", "Ga", "Ga", "O", "O", "O", "O", "O", "O", "O", "O", "Ga", "Ga", "Ga", "Ga", "O", "O", "O", "O", "Ga", "Ga", "Ga", "Ga", "O", "O", "O", "O", "O", "O", "O", "O", "Ga", "Ga", "Ga", "Ga", "O", "O", "O", "O", "Ga", "Ga", "Ga", "Ga", "O", "O", "O", "O", "O", "O", "O", "O", "Ga", "Ga", "Ga", "Ga", "O", "O", "O", "O", "Ga", "Ga", "Ga", "Ga", "O", "O", "O", "O", "O", "O", "O", "O", "Ga", "Ga", "Ga", "Ga", "O", "O", "O", "O", "Ga", "Ga", "Ga", "Ga", "O", "O", "O", "O", "O", "O", "O", "O", "Ga", "Ga", "Ga", "Ga", "O", "O", "O", "O", "Ga", "Ga", "Ga", "Ga", "O", "O", "O", "O", "O", "O", "O", "O", "Ga", "Ga", "Ga", "Ga", "O", "O", "Ga", "Ga", "Ga", "O", "O", "Ga", "O", "O", "O", "O", "O", "O", "O", "O", "Sc", "Sc", "Sc", "Sc", "Sc", "O", "O", "Ag", "Ag", "Ag", "Ag", "Sc", "Ag", "Ag", "Sc", "Sc", "Ag", "Ag", "Ag", "Sc", "Sc", "Sc", "Ag", "Ag", "Ag", "Sc", "Sc", "Sc", "Ag", "Ag", "Ag"], "cartesian_positions_angstrom": [[1.827, 7.276, -16.23], [-0.805, 9.024, -15.786], [-2.77, 10.989, -15.646], [2.032, 4.485, -14.959], [-2.839, 7.271, -14.7], [-0.379, 6.1, -14.557], [3.507, 6.737, -14.127], [1.283, 8.366, -13.796], [-0.208, 3.236, -13.267], [-4.376, 6.598, -12.956], [0.926, 1.62, -12.91], [-4.775, 8.621, -12.925], [-6.169, 5.844, -12.642], [-2.992, 5.162, -12.494], [-1.316, 8.572, -12.532], [1.515, 5.904, -12.124], [-3.012, 9.616, -12.054], [-1.496, 3.883, -11.857], [-4.642, 3.967, -11.861], [1.504, 3.905, -11.872], [0.116, 6.307, -10.714], [-2.968, 6.097, -10.683], [2.93, 6.224, -10.698], [-6.127, 6.044, -10.65], [-4.592, 8.391, -10.098], [-3.071, 9.459, -10.198], [-1.499, 3.316, -10.128], [1.479, 3.317, -10.103], [0.028, 9.523, -10.087], [-1.489, 8.43, -10.158], [-0.008, 2.282, -9.885], [1.518, 8.51, -9.842], [-0.053, 0.376, -9.608], [-4.553, 6.507, -9.602], [-1.46, 6.495, -9.595], [1.524, 6.616, -9.396], [-1.462, 4.655, -8.815], [-3.094, 10.741, -8.862], [1.505, 4.635, -8.793], [-4.547, 4.674, -8.781], [-3.016, 6.743, -8.157], [-6.088, 6.71, -8.131], [-0.002, 6.749, -8.101], [3.032, 6.718, -8.088], [0.002, 4.824, -7.407], [-3.024, 4.87, -7.415], [3.028, 4.809, -7.422], [-6.076, 4.865, -7.419], [-4.565, 9.02, -7.16], [-1.52, 9.06, -7.185], [0.002, 2.914, -7.089], [-3.03, 2.945, -7.092], [-3.032, 8.056, -6.83], [-6.081, 8.028, -6.817], [-0.001, 8.092, -6.798], [-1.518, 1.936, -6.792], [-3.045, 11.3, -6.274], [-4.553, 5.213, -6.257], [1.52, 5.195, -6.26], [-1.513, 5.215, -6.258], [-0.003, 7.628, -5.028], [-1.52, 1.479, -5.018], [-3.033, 7.635, -5.04], [-6.076, 7.612, -5.027], [-3.038, 10.878, -4.484], [-4.557, 4.751, -4.484], [1.519, 4.751, -4.484], [-1.519, 4.751, -4.484], [0.0, 3.757, -4.196], [-4.557, 9.885, -4.196], [-3.038, 3.757, -4.196], [-1.519, 9.885, -4.196], [0.0, 1.848, -3.866], [-4.557, 7.976, -3.866], [1.519, 7.976, -3.866], [-1.519, 7.976, -3.866], [-3.038, 12.213, -3.178], [-4.557, 6.085, -3.178], [1.519, 6.085, -3.178], [-1.519, 6.085, -3.178], [0.0, 8.141, -2.462], [-1.519, 2.013, -2.462], [-3.038, 8.141, -2.462], [-6.076, 8.141, -2.462], [0.0, 6.251, -1.775], [3.038, 6.251, -1.775], [-3.038, 6.251, -1.775], [-6.076, 6.251, -1.775], [0.0, 4.341, -1.445], [3.038, 4.341, -1.445], [-3.038, 4.341, -1.445], [-1.519, 10.469, -1.445], [0.0, 9.476, -1.156], [-1.519, 3.348, -1.156], [-3.038, 9.476, -1.156], [1.519, 3.348, -1.156], [0.0, 0.476, -0.616], [-4.557, 6.604, -0.616], [1.519, 6.604, -0.616], [-1.519, 6.604, -0.616], [0.0, 9.008, 0.616], [-1.519, 2.88, 0.616], [-3.038, 9.008, 0.616], [1.519, 2.88, 0.616], [0.0, 0.008, 1.156], [-4.557, 6.136, 1.156], [1.519, 6.136, 1.156], [-1.519, 6.136, 1.156], [0.0, 5.143, 1.445], [3.038, 5.143, 1.445], [-3.038, 5.143, 1.445], [-6.076, 5.143, 1.445], [0.0, 3.233, 1.775], [-4.557, 9.361, 1.775], [-3.038, 3.233, 1.775], [-1.519, 9.361, 1.775], [0.0, 1.343, 2.462], [-4.557, 7.471, 2.462], [1.519, 7.471, 2.462], [-1.519, 7.471, 2.462], [0.0, 9.527, 3.178], [-1.519, 3.399, 3.178], [-3.038, 9.527, 3.178], [1.519, 3.399, 3.178], [0.0, 7.636, 3.866], [-1.519, 1.509, 3.866], [-3.038, 7.636, 3.866], [-6.076, 7.636, 3.866], [0.0, 5.727, 4.196], [3.038, 5.727, 4.196], [-3.038, 5.727, 4.196], [-6.076, 5.727, 4.196], [-4.557, 4.734, 4.484], [-1.519, 4.734, 4.484], [-3.038, 10.861, 4.484], [1.519, 4.734, 4.484], [0.001, 1.859, 5.026], [-4.554, 7.982, 5.032], [1.514, 7.974, 5.036], [-1.518, 7.978, 5.031], [-4.566, 4.268, 6.255], [-1.52, 4.246, 6.244], [-3.037, 10.403, 6.261], [1.53, 4.265, 6.258], [0.002, 1.403, 6.803], [-1.518, 7.522, 6.806], [1.511, 7.509, 6.814], [-4.552, 7.535, 6.812], [-3.037, 6.529, 7.135], [3.041, 6.534, 7.105], [-0.009, 6.522, 7.158], [-6.072, 6.545, 7.117], [-3.049, 4.593, 7.39], [-1.523, 10.758, 7.422], [0.014, 4.581, 7.403], [3.043, 4.624, 7.433], [-3.072, 2.716, 8.116], [0.011, 2.717, 8.119], [-4.534, 8.864, 8.123], [-1.514, 8.859, 8.108], [-1.518, 4.742, 8.742], [-4.579, 4.818, 8.825], [1.52, 4.811, 8.834], [-3.02, 10.946, 8.822], [-0.007, 9.07, 9.549], [1.529, 2.944, 9.591], [-1.539, 2.884, 9.561], [-3.026, 9.04, 9.52], [-2.988, 7.108, 9.984], [3.007, 7.135, 9.895], [-0.0, 0.052, 10.095], [-4.542, 6.133, 10.151], [-1.516, 5.999, 10.021], [-6.055, 7.17, 9.965], [-0.027, 7.129, 10.095], [1.522, 6.112, 10.205], [-3.047, 3.348, 10.661], [-0.028, 3.279, 10.682], [-4.504, 9.365, 10.696], [-1.545, 9.229, 10.716], [-4.557, 5.591, 11.9], [-3.021, 11.77, 11.846], [1.584, 5.32, 11.852], [-1.508, 5.641, 11.852], [-1.422, 7.799, 12.138], [-4.387, 10.385, 12.406], [-0.07, 4.22, 12.446], [-3.246, 4.093, 12.534], [-6.06, 6.279, 12.98], [-1.591, 3.338, 13.437], [-0.045, 8.787, 13.091], [-3.086, 10.632, 14.896], [-3.348, 7.674, 14.612], [1.637, 5.584, 14.862], [1.704, 2.808, 14.621], [-1.145, 2.858, 15.27], [-1.017, 6.056, 15.379], [-3.563, 5.006, 15.768], [-0.78, 9.071, 14.888], [-5.908, 6.478, 16.108], [0.902, 8.038, 16.922], [3.471, 6.296, 16.756], [-1.368, 10.001, 17.435], [0.894, 5.183, 17.619], [-4.183, 9.243, 17.132], [-1.837, 7.082, 17.801], [-1.868, 4.196, 17.812], [0.584, 2.402, 17.623], [-4.498, 6.33, 18.472], [2.766, 7.672, 19.003], [-2.729, 11.618, 19.308], [0.374, 9.793, 19.575], [0.055, 6.876, 19.91], [2.309, 5.282, 20.663], [-2.531, 8.873, 19.878]]}}, {"contact_face": "(210)", "contact_strains_percent": [0.7, -5.5], "area_angstrom2": 74.5, "formula": "Ag21Ga65O106Sc24", "electron_barrier_eV": -0.04, "hole_barrier_eV": 4.23, "interface_energy_J_per_m2": -3.38, "k_mesh": [4, 4, 1], "largest_force_eV_per_angstrom": 0.088, "relaxation_settled": true, "thickest_mixed_layer_angstrom": 3.6, "contact_atoms": 45, "contact_atoms_over_3.6_angstrom_from_the_semiconductors": 14, "structure_from_the_learned_potential": {"lattice_angstrom": [[4.557, 6.128, 0.0], [-7.596, 6.128, 0.0], [3.234, -1.202, 36.783]], "species": ["Sc", "Sc", "Sc", "Ag", "Ag", "Ga", "Ag", "Ag", "Sc", "Ga", "Ag", "Ag", "O", "Sc", "O", "Sc", "Sc", "O", "O", "Sc", "Sc", "O", "O", "O", "O", "O", "O", "Ga", "O", "Ga", "O", "Ga", "Ga", "Ga", "Ga", "Ga", "O", "O", "O", "O", "O", "O", "O", "O", "Ga", "Ga", "Ga", "Ga", "O", "O", "O", "O", "Ga", "Ga", "Ga", "Ga", "O", "O", "O", "O", "O", "O", "O", "O", "Ga", "Ga", "Ga", "Ga", "O", "O", "O", "O", "Ga", "Ga", "Ga", "Ga", "O", "O", "O", "O", "O", "O", "O", "O", "Ga", "Ga", "Ga", "Ga", "O", "O", "O", "O", "Ga", "Ga", "Ga", "Ga", "O", "O", "O", "O", "O", "O", "O", "O", "Ga", "Ga", "Ga", "Ga", "O", "O", "O", "O", "Ga", "Ga", "Ga", "Ga", "O", "O", "O", "O", "O", "O", "O", "O", "Ga", "Ga", "Ga", "Ga", "O", "O", "O", "O", "Ga", "Ga", "Ga", "Ga", "O", "O", "O", "O", "O", "O", "O", "O", "Ga", "Ga", "Ga", "Ga", "O", "O", "O", "O", "Ga", "Ga", "Ga", "Ga", "O", "O", "O", "O", "O", "O", "O", "O", "Ga", "Ga", "Ga", "Ga", "O", "O", "O", "O", "Ga", "Ga", "Ga", "Ga", "O", "O", "O", "O", "O", "O", "Sc", "O", "O", "Sc", "Sc", "Sc", "O", "Sc", "O", "Ag", "Ag", "Sc", "Ag", "Ag", "Ag", "Ag", "Sc", "Sc", "Sc", "Ag", "Ag", "Ag", "Sc", "Sc", "Sc", "Ag", "Ag", "Ag", "Sc", "Sc", "Sc", "Ag", "Ag", "Ag"], "cartesian_positions_angstrom": [[-1.243, 9.37, -16.149], [3.844, 5.542, -15.975], [1.314, 7.328, -15.737], [-5.673, 6.037, -15.31], [-3.27, 4.108, -15.286], [-0.582, 2.2, -15.05], [-0.576, 5.019, -15.149], [-3.046, 7.016, -15.026], [2.21, 3.037, -14.277], [-0.782, 7.593, -13.946], [-2.547, 10.105, -13.829], [3.387, 6.278, -13.289], [-4.812, 7.675, -12.915], [-2.916, 2.75, -12.683], [1.368, 3.843, -12.612], [-4.901, 5.638, -12.441], [-0.086, 5.183, -12.4], [-4.405, 3.814, -11.882], [-1.445, 3.811, -11.846], [-2.956, 8.039, -11.783], [1.328, 2.163, -11.52], [-3.273, 6.266, -10.926], [-6.027, 6.29, -10.813], [3.059, 5.936, -10.678], [0.013, 6.064, -10.669], [-4.539, 8.649, -10.474], [-1.61, 8.298, -10.228], [-0.132, 9.348, -10.145], [1.511, 8.37, -10.197], [-1.476, 3.283, -10.058], [-0.021, 2.205, -10.034], [3.086, 4.222, -9.919], [1.512, 6.519, -9.538], [-1.498, 6.522, -9.532], [-4.565, 6.464, -9.482], [-0.009, 0.413, -9.459], [-4.605, 4.586, -8.893], [-1.577, 4.661, -8.858], [-3.071, 10.832, -8.812], [1.639, 4.686, -8.783], [-3.066, 6.717, -8.216], [-6.029, 6.736, -8.176], [-0.012, 6.729, -8.16], [3.034, 6.804, -8.126], [-1.536, 10.91, -7.442], [0.027, 4.838, -7.425], [-3.043, 4.812, -7.405], [3.032, 4.922, -7.292], [-4.547, 9.07, -7.236], [-1.517, 8.997, -7.255], [-3.052, 2.899, -7.248], [0.009, 2.937, -7.216], [-3.051, 8.066, -6.845], [-6.062, 8.092, -6.836], [-0.001, 8.047, -6.802], [-1.514, 1.984, -6.79], [-3.006, 11.347, -6.265], [-4.569, 5.158, -6.307], [1.494, 5.25, -6.248], [-1.518, 5.179, -6.298], [-0.001, 7.61, -5.053], [-1.52, 1.49, -5.055], [-3.041, 7.613, -5.082], [-6.074, 7.629, -5.077], [-3.038, 10.878, -4.484], [-4.557, 4.751, -4.484], [1.519, 4.751, -4.484], [-1.519, 4.751, -4.484], [0.0, 3.757, -4.196], [-4.557, 9.885, -4.196], [-3.038, 3.757, -4.196], [-1.519, 9.885, -4.196], [0.0, 1.848, -3.866], [-4.557, 7.976, -3.866], [1.519, 7.976, -3.866], [-1.519, 7.976, -3.866], [-3.038, 12.213, -3.178], [-4.557, 6.085, -3.178], [1.519, 6.085, -3.178], [-1.519, 6.085, -3.178], [0.0, 8.141, -2.462], [-1.519, 2.013, -2.462], [-3.038, 8.141, -2.462], [-6.076, 8.141, -2.462], [0.0, 6.251, -1.775], [3.038, 6.251, -1.775], [-3.038, 6.251, -1.775], [-6.076, 6.251, -1.775], [0.0, 4.341, -1.445], [3.038, 4.341, -1.445], [-3.038, 4.341, -1.445], [-1.519, 10.469, -1.445], [0.0, 9.476, -1.156], [-1.519, 3.348, -1.156], [-3.038, 9.476, -1.156], [1.519, 3.348, -1.156], [0.0, 0.476, -0.616], [-4.557, 6.604, -0.616], [1.519, 6.604, -0.616], [-1.519, 6.604, -0.616], [0.0, 9.008, 0.616], [-1.519, 2.88, 0.616], [-3.038, 9.008, 0.616], [1.519, 2.88, 0.616], [0.0, 0.008, 1.156], [-4.557, 6.136, 1.156], [1.519, 6.136, 1.156], [-1.519, 6.136, 1.156], [0.0, 5.143, 1.445], [3.038, 5.143, 1.445], [-3.038, 5.143, 1.445], [-6.076, 5.143, 1.445], [0.0, 3.233, 1.775], [-4.557, 9.361, 1.775], [-3.038, 3.233, 1.775], [-1.519, 9.361, 1.775], [0.0, 1.343, 2.462], [-4.557, 7.471, 2.462], [1.519, 7.471, 2.462], [-1.519, 7.471, 2.462], [0.0, 9.527, 3.178], [-1.519, 3.399, 3.178], [-3.038, 9.527, 3.178], [1.519, 3.399, 3.178], [0.0, 7.636, 3.866], [-1.519, 1.509, 3.866], [-3.038, 7.636, 3.866], [-6.076, 7.636, 3.866], [0.0, 5.727, 4.196], [3.038, 5.727, 4.196], [-3.038, 5.727, 4.196], [-6.076, 5.727, 4.196], [-4.557, 4.734, 4.484], [-1.519, 4.734, 4.484], [-3.038, 10.861, 4.484], [1.519, 4.734, 4.484], [-0.002, 1.873, 5.058], [-4.56, 8.007, 5.063], [1.524, 8.007, 5.058], [-1.52, 8.003, 5.047], [-4.551, 4.285, 6.282], [-1.53, 4.298, 6.3], [-3.034, 10.414, 6.278], [1.523, 4.285, 6.288], [0.004, 1.384, 6.796], [1.523, 7.5, 6.79], [-1.53, 7.527, 6.789], [-4.558, 7.581, 6.825], [-0.009, 6.551, 7.17], [3.04, 6.53, 7.2], [-3.053, 6.58, 7.207], [-6.06, 6.574, 7.232], [0.0, 4.638, 7.404], [-1.514, 10.77, 7.39], [3.048, 4.609, 7.406], [-3.047, 4.672, 7.412], [-0.003, 2.726, 8.127], [-1.53, 8.874, 8.101], [-3.042, 2.704, 8.161], [-4.548, 8.9, 8.185], [-2.965, 10.971, 8.835], [-4.49, 4.768, 8.844], [1.406, 4.776, 8.88], [-1.589, 4.795, 8.915], [-1.511, 2.934, 9.395], [-0.04, 8.951, 9.388], [-3.019, 9.093, 9.588], [1.49, 2.957, 9.617], [-0.043, 7.106, 9.9], [3.004, 7.121, 9.902], [-5.964, 7.204, 10.078], [-3.011, 7.195, 10.044], [-7.522, 6.193, 10.07], [1.462, 6.109, 10.131], [-4.473, 6.109, 10.095], [-1.542, 6.102, 10.266], [-4.557, 9.717, 10.662], [-1.44, 9.422, 10.674], [-0.146, 2.936, 10.79], [-3.071, 2.936, 11.023], [-4.671, 5.522, 11.849], [-1.256, 5.455, 11.928], [-1.468, 1.872, 11.955], [4.479, 6.133, 11.957], [1.735, 5.964, 12.006], [-0.142, 9.622, 12.17], [3.218, 4.467, 12.416], [-5.742, 6.892, 12.799], [-4.336, 8.362, 13.024], [0.015, 6.146, 13.184], [-0.861, 7.961, 13.158], [-2.459, 4.731, 13.945], [0.096, 3.137, 14.078], [-2.687, 8.022, 14.088], [2.688, 3.78, 15.066], [-2.224, 10.913, 14.994], [2.9, 6.749, 15.076], [0.448, 8.669, 15.064], [-4.201, 5.368, 16.061], [0.971, 1.362, 16.108], [-1.697, 3.322, 16.225], [-3.995, 8.084, 17.028], [0.871, 4.179, 17.061], [-1.436, 6.275, 16.257], [3.688, 5.001, 17.381], [1.075, 7.057, 17.398], [-1.397, 9.068, 17.314], [-5.918, 5.769, 18.419], [-0.784, 1.632, 18.474], [-3.455, 3.806, 18.516], [1.81, 2.47, 19.253], [-0.759, 4.68, 19.199], [-3.23, 6.64, 19.307], [-2.984, 9.546, 19.645], [2.043, 5.506, 19.557], [-0.656, 7.699, 19.752]]}, "structure_relaxed_in_r2scan": {"lattice_angstrom": [[4.557, 6.128, 0.0], [-7.596, 6.128, 0.0], [3.221, -1.175, 36.753]], "species": ["Sc", "Sc", "Sc", "Ag", "Ag", "Ga", "Ag", "Ag", "Sc", "Ga", "Ag", "Ag", "O", "Sc", "O", "Sc", "Sc", "O", "O", "Sc", "Sc", "O", "O", "O", "O", "O", "O", "Ga", "O", "Ga", "O", "Ga", "Ga", "Ga", "Ga", "Ga", "O", "O", "O", "O", "O", "O", "O", "O", "Ga", "Ga", "Ga", "Ga", "O", "O", "O", "O", "Ga", "Ga", "Ga", "Ga", "O", "O", "O", "O", "O", "O", "O", "O", "Ga", "Ga", "Ga", "Ga", "O", "O", "O", "O", "Ga", "Ga", "Ga", "Ga", "O", "O", "O", "O", "O", "O", "O", "O", "Ga", "Ga", "Ga", "Ga", "O", "O", "O", "O", "Ga", "Ga", "Ga", "Ga", "O", "O", "O", "O", "O", "O", "O", "O", "Ga", "Ga", "Ga", "Ga", "O", "O", "O", "O", "Ga", "Ga", "Ga", "Ga", "O", "O", "O", "O", "O", "O", "O", "O", "Ga", "Ga", "Ga", "Ga", "O", "O", "O", "O", "Ga", "Ga", "Ga", "Ga", "O", "O", "O", "O", "O", "O", "O", "O", "Ga", "Ga", "Ga", "Ga", "O", "O", "O", "O", "Ga", "Ga", "Ga", "Ga", "O", "O", "O", "O", "O", "O", "O", "O", "Ga", "Ga", "Ga", "Ga", "O", "O", "O", "O", "Ga", "Ga", "Ga", "Ga", "O", "O", "O", "O", "O", "O", "Sc", "O", "O", "Sc", "Sc", "Sc", "O", "Sc", "O", "Ag", "Ag", "Sc", "Ag", "Ag", "Ag", "Ag", "Sc", "Sc", "Sc", "Ag", "Ag", "Ag", "Sc", "Sc", "Sc", "Ag", "Ag", "Ag", "Sc", "Sc", "Sc", "Ag", "Ag", "Ag"], "cartesian_positions_angstrom": [[-1.225, 9.361, -16.058], [3.804, 5.535, -16.042], [1.291, 7.347, -15.819], [-5.697, 6.06, -15.45], [-3.242, 4.204, -15.372], [-0.568, 2.182, -15.104], [-0.534, 4.946, -15.119], [-3.043, 7.024, -14.979], [2.157, 2.974, -14.271], [-0.753, 7.541, -13.914], [-2.714, 10.105, -13.872], [3.372, 6.372, -13.358], [-4.832, 7.606, -12.855], [-2.888, 2.98, -12.898], [1.404, 3.822, -12.571], [-5.191, 5.567, -12.598], [-0.04, 5.18, -12.396], [-4.346, 3.924, -11.878], [-1.427, 3.827, -11.828], [-2.956, 8.002, -11.811], [1.34, 2.166, -11.49], [-3.127, 6.296, -10.755], [-6.032, 6.274, -10.771], [3.051, 5.949, -10.633], [0.022, 6.053, -10.637], [-4.534, 8.626, -10.418], [-1.581, 8.344, -10.237], [-0.103, 9.383, -10.187], [1.504, 8.396, -10.06], [-1.491, 3.286, -10.067], [-0.026, 2.213, -10.0], [3.095, 4.219, -9.942], [1.504, 6.538, -9.538], [-1.526, 6.534, -9.588], [-4.547, 6.465, -9.496], [-0.001, 0.415, -9.468], [-4.598, 4.593, -8.863], [-1.549, 4.649, -8.817], [-3.085, 10.837, -8.775], [1.65, 4.688, -8.759], [-3.071, 6.715, -8.144], [-6.024, 6.736, -8.149], [-0.018, 6.728, -8.131], [3.046, 6.807, -8.077], [-1.53, 10.92, -7.454], [0.021, 4.847, -7.453], [-3.039, 4.831, -7.413], [3.032, 4.939, -7.299], [-4.545, 9.082, -7.154], [-1.518, 9.019, -7.171], [-3.052, 2.925, -7.14], [0.018, 2.954, -7.135], [-3.049, 8.066, -6.839], [-6.059, 8.089, -6.839], [0.0, 8.045, -6.809], [-1.51, 1.996, -6.784], [-3.004, 11.356, -6.242], [-4.57, 5.17, -6.28], [1.492, 5.258, -6.228], [-1.514, 5.188, -6.27], [-0.001, 7.628, -5.027], [-1.517, 1.504, -5.023], [-3.039, 7.63, -5.045], [-6.074, 7.643, -5.048], [-3.038, 10.878, -4.484], [-4.557, 4.751, -4.484], [1.519, 4.751, -4.484], [-1.519, 4.751, -4.484], [0.0, 3.757, -4.196], [-4.557, 9.885, -4.196], [-3.038, 3.757, -4.196], [-1.519, 9.885, -4.196], [0.0, 1.848, -3.866], [-4.557, 7.976, -3.866], [1.519, 7.976, -3.866], [-1.519, 7.976, -3.866], [-3.038, 12.213, -3.178], [-4.557, 6.085, -3.178], [1.519, 6.085, -3.178], [-1.519, 6.085, -3.178], [0.0, 8.141, -2.462], [-1.519, 2.013, -2.462], [-3.038, 8.141, -2.462], [-6.076, 8.141, -2.462], [0.0, 6.251, -1.775], [3.038, 6.251, -1.775], [-3.038, 6.251, -1.775], [-6.076, 6.251, -1.775], [0.0, 4.341, -1.445], [3.038, 4.341, -1.445], [-3.038, 4.341, -1.445], [-1.519, 10.469, -1.445], [0.0, 9.476, -1.156], [-1.519, 3.348, -1.156], [-3.038, 9.476, -1.156], [1.519, 3.348, -1.156], [0.0, 0.476, -0.616], [-4.557, 6.604, -0.616], [1.519, 6.604, -0.616], [-1.519, 6.604, -0.616], [0.0, 9.008, 0.616], [-1.519, 2.88, 0.616], [-3.038, 9.008, 0.616], [1.519, 2.88, 0.616], [0.0, 0.008, 1.156], [-4.557, 6.136, 1.156], [1.519, 6.136, 1.156], [-1.519, 6.136, 1.156], [0.0, 5.143, 1.445], [3.038, 5.143, 1.445], [-3.038, 5.143, 1.445], [-6.076, 5.143, 1.445], [0.0, 3.233, 1.775], [-4.557, 9.361, 1.775], [-3.038, 3.233, 1.775], [-1.519, 9.361, 1.775], [0.0, 1.343, 2.462], [-4.557, 7.471, 2.462], [1.519, 7.471, 2.462], [-1.519, 7.471, 2.462], [0.0, 9.527, 3.178], [-1.519, 3.399, 3.178], [-3.038, 9.527, 3.178], [1.519, 3.399, 3.178], [0.0, 7.636, 3.866], [-1.519, 1.509, 3.866], [-3.038, 7.636, 3.866], [-6.076, 7.636, 3.866], [0.0, 5.727, 4.196], [3.038, 5.727, 4.196], [-3.038, 5.727, 4.196], [-6.076, 5.727, 4.196], [-4.557, 4.734, 4.484], [-1.519, 4.734, 4.484], [-3.038, 10.861, 4.484], [1.519, 4.734, 4.484], [-0.004, 1.857, 5.03], [-4.559, 7.992, 5.032], [1.523, 7.986, 5.03], [-1.518, 7.987, 5.023], [-4.549, 4.277, 6.256], [-1.529, 4.29, 6.271], [-3.029, 10.402, 6.255], [1.523, 4.274, 6.267], [-0.001, 1.396, 6.804], [1.522, 7.5, 6.796], [-1.522, 7.527, 6.798], [-4.557, 7.574, 6.824], [-0.005, 6.525, 7.086], [3.039, 6.515, 7.126], [-3.047, 6.562, 7.123], [-6.066, 6.555, 7.125], [-0.006, 4.617, 7.423], [-1.507, 10.756, 7.405], [3.052, 4.594, 7.42], [-3.042, 4.656, 7.42], [-0.031, 2.736, 8.1], [-1.508, 8.872, 8.081], [-3.041, 2.717, 8.112], [-4.526, 8.895, 8.14], [-2.975, 10.969, 8.805], [-4.499, 4.783, 8.809], [1.423, 4.768, 8.857], [-1.58, 4.798, 8.878], [-1.553, 2.947, 9.46], [-0.01, 8.955, 9.425], [-3.016, 9.076, 9.599], [1.468, 2.952, 9.653], [-0.034, 7.084, 9.818], [3.006, 7.112, 9.858], [-5.967, 7.188, 9.917], [-3.002, 7.171, 9.98], [-7.521, 6.206, 10.048], [1.471, 6.107, 10.13], [-4.482, 6.114, 10.1], [-1.525, 6.104, 10.271], [-4.558, 9.679, 10.63], [-1.439, 9.416, 10.65], [-0.142, 2.92, 10.767], [-3.088, 2.966, 10.882], [-4.674, 5.523, 11.823], [-1.184, 5.43, 11.895], [-1.433, 1.76, 12.012], [4.507, 6.135, 11.91], [1.776, 5.974, 11.97], [-0.148, 9.628, 12.201], [3.287, 4.406, 12.419], [-5.678, 6.892, 12.891], [-4.245, 8.335, 12.965], [0.053, 6.152, 13.204], [-0.892, 7.942, 13.095], [-2.413, 4.686, 13.874], [0.12, 3.138, 14.007], [-2.649, 8.078, 14.105], [2.615, 3.852, 15.019], [-2.236, 10.899, 14.921], [2.818, 6.745, 15.086], [0.433, 8.603, 15.049], [-4.22, 5.368, 15.969], [0.911, 1.347, 16.052], [-1.742, 3.29, 16.162], [-4.031, 8.148, 16.924], [0.826, 4.148, 17.014], [-1.476, 6.254, 16.212], [3.644, 5.018, 17.364], [1.022, 7.035, 17.424], [-1.394, 9.048, 17.375], [-5.929, 5.765, 18.263], [-0.841, 1.644, 18.467], [-3.417, 3.777, 18.519], [1.791, 2.475, 19.167], [-0.766, 4.726, 19.121], [-3.236, 6.647, 19.106], [-3.043, 9.522, 19.616], [2.012, 5.486, 19.561], [-0.689, 7.704, 19.832]]}}], "notes_on_the_results": {"notes": ["in cells 1 and 2 one or more of the contact's atoms have at least four O neighbours, as in their oxide, which the mixed layer's thickness can miss; the barrier is that of this reacted interface", "in cells 1 and 2 the two interfaces together hold much more O than the semiconductor's formula gives, as the search could add and remove atoms; a real contact with less O to draw on could have another barrier", "in cell 1 part of the thin contact has sheared or left its crystal's sites, and the interface energy includes what that gained", "at electron barriers under 0.31 eV the Fermi level is inside r²SCAN's own conduction band, whose electrons may hold the barrier up", "in 1 of its 2 cells the two crystals have mixed, so the interface isn't abrupt: the barrier there is that of the mixed layer found, and not of the contact's own crystal and face, and the interface energy includes the heat of that reaction, as far as this thin cell and short search let it go", "the search could add or remove atoms at the chemical potentials given, as if from a reservoir, and the interface energy includes what that gained; had the two crystals been their only source, with pure elements left over, the same cells would give −1.82 J/m², or less if those elements reacted in turn", "the valence edge is the highest level on the k-mesh, without spin–orbit coupling, so the gap and the hole barrier may be a little over this method's converged values"]}, "run_times": ["structure search with the learned potential PET-MAD, 2 runs (216 to 217 atoms): 744 to 951 s each on 16 vCPUs (AMD EPYC, Intel Xeon).", "r²SCAN relaxation (216 atoms): 703 s on 16 vCPUs (Intel Xeon).", "r²SCAN single point (216 atoms): 269 s on 60 vCPUs (Intel Xeon).", "structure search with the learned potential PET-MAD (215 atoms): 1,343 s on 16 vCPUs (Intel Xeon).", "r²SCAN relaxation of a contact's cell (215 atoms): 260 s on 16 vCPUs (AMD EPYC).", "r²SCAN single point of a contact's cell (215 atoms): 221 s on 32 vCPUs (Intel Xeon).", "r²SCAN single point of the bulk semiconductor in the DFT code (10 atoms): 6 s on 16 vCPUs (AMD EPYC).", "r²SCAN single points of the bulk references in the DFT code, 6 runs (1 to 10 atoms): 6 to 14 s each on 8 vCPUs (AMD EPYC, Intel Xeon)."]}